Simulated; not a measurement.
{"title": "Electromigration: the electrons' wind on dissolved Mn as it jumps into a vacancy of Mo", "method": "Plane-wave PAW DFT, at 570 eV with a Fermi–Dirac smearing of 0.1 eV and no spin–orbit coupling, in a cell of 64 sites at the cold lattice. r²SCAN relaxed this named jump's ends, from shaken starts, and its path, by a nudged elastic band of five images, and searched its start and top for lower electronic states. Other routes through the crystal weren't searched here. On a spline through that band, and with no further relaxation, 15 images (half of them by symmetry) gave self-consistent Hamiltonians on 5×5×5 k-points, which the program projected on s, p and d orbitals on 2×2×2. The highest energy is that of a parabola through the top three. The wind is from our own script, and not from that program. It sets each Hamiltonian into the infinite crystal, solves for the scattered waves at the Fermi level (broadened by 0.06 eV) to all orders, fills them as a current would with one relaxation time for all, in both spins, and sums their work on the atom and its yielding neighbours. Between images it interpolates the Hamiltonians by a cubic, and takes more points of that wherever the force peaks. PBEsol and RPBE take the same path, scaled to each one's own volume of the crystal, and start from the same spin state. This is a jump in the bulk, whereas atoms in a thin line mostly move along its boundaries and faces.", "our tests": "From cells of 64 sites to ones of 108 or 125, r²SCAN's K changed by 1 to 11% for the own atoms of Al, Cu and Mo, by 9 µΩ·cm (over half of a value near zero) for Rh's, and by 40% for Ni in NiAl. From about 100 sites to twice as many, it changed by 7% for that jump and by 4% for one of Al in CuAl2. Twice as many images changed it by 2% or less for Mn in Cu and Nb in Al3Nb, by 3 and 12 µΩ·cm (17% and nearly all, of values near zero) for Ir in IrAl and Rh in RhSi, and by 6 to 48% for Co in Cu, Rh, Ir, W and Co2Si, whose electronic state seems to switch on the way. A band of 11 images changed it by at most 5% in five crooked jumps, and twice the broadening raised Mo's by 11%. On unrelaxed jumps in PBEsol, a rough second route through the program's own linear response gave the force at the top within about 15% in Cu and Al and 35% in Mo. The single relaxation time is untested, and matters most where electrons and holes nearly cancel.", "lab check": "This method missed its lab check. Against 14 firmly measured effective charges times resistivities, nearly all in noble or simple metals, the main method had the wrong sign in 1 (sodium, whose cold cell distorted), and erred by a factor of 1.7 on average, with a wrong sign counted as tenfold. Against 14 less certain ones it had the wrong sign in 4, and the factor was 3.3. In transition metals its sign was wrong in 3 of 4. Most measurements include the direct force, and laboratories differ severalfold. We found none for Ru, Mo, Rh, Ir, W or a compound.", "host": {"formula": "Mo", "structure": "bcc", "space group": "Im-3m (229)", "a, b and c in r²SCAN, Å": [3.151, 3.151, 3.151]}, "jump": {"sites": "from the Mo site to another", "length, Å": 2.73, "in units of a, b and c": [0.5, 0.5, 0.5]}, "result": {"about": "K is the current's work over the whole jump, divided by the jump's length, the charge e and the current density. It's negative where the atom is pushed along the electrons' flow, towards the anode, and K over the metal's resistivity is the wind's part of this jump's effective charge Z*. The field's direct force isn't in it. An element's measured Z* combines all the jumps that carry it through the crystal, and a solute's also has the flow of vacancies around it.", "the wind's coefficient K, in µΩ·cm, for a current along the jump": {"r²SCAN": -34, "PBEsol": -56, "RPBE": -48}, "K with the Fermi level 0.05 eV lower and higher, in r²SCAN": [-37, -29], "direction": "As calculated, with the current along the jump, the wind pushes it along the electrons' flow in each method, and their range is 48% of their mean. K's real sign may be the opposite, since this method often had the wrong sign against the few, uncertain measurements in transition metals. This record's doubts may reach the sign too.", "the size of its mean force at 10 MA/cm², in r²SCAN, eV/µm": 0.034, "the highest energy over the start, with no current, eV": {"r²SCAN": 0.99, "PBEsol": 0.95, "RPBE": 0.86}, "rates": {"about": "The common logarithm of (kT/h) exp(−E/kT), per second, for this jump once the vacancy is there, with the highest energy as E. The prefactor is assumed, so it may be a power of ten or two off. In our tests, larger cells changed such barriers by up to 7%, or by up to about 2.5 powers of ten at 105 °C.", "105 °C": {"r²SCAN": -0.3, "PBEsol": 0.2, "RPBE": 1.4}, "400 °C": {"r²SCAN": 5.7, "PBEsol": 6.0, "RPBE": 6.7}}}, "along the path, in r²SCAN": {"the atom's progress along the jump at each image, Å": [0.08, 0.26, 0.44, 0.62, 0.8, 0.99, 1.18, 1.36, 1.55, 1.74, 1.93, 2.11, 2.29, 2.47, 2.65], "energy at each image, eV": [0.0, 0.06, 0.22, 0.43, 0.65, 0.84, 0.95, 0.99, 0.95, 0.84, 0.65, 0.43, 0.22, 0.06, 0.0], "K in each stretch between images, µΩ·cm": [-19, -51, -64, -54, -31, -17, -15, -15, -17, -31, -54, -64, -51, -19], "its nearest atoms in r²SCAN, Å": {"at the start": ["3 Mo at 2.72", "1 Mo at 2.75", "2 Mo at 2.76", "1 Mo at 2.83", "3 Mo at 3.06", "3 Mo at 3.16"], "at the top": ["6 Mo at 2.67"]}, "its moment at each image, μB": [3.4, 3.5, 3.6, 3.6, 3.6, 3.6, 3.6, 3.6, 3.6, 3.6, 3.6, 3.6, 3.6, 3.5, 3.4], "the whole defect's resistivity, µΩ·cm per at.%": {"by our script, with Ziman's formula, along the jump": {"at the start": 8.7, "at the middle image": 10.3}, "at the start, as a mean over directions": {"by that formula": 9.75, "by the program's own solver, in r²SCAN": 8.67}}}, "doubts": ["Some of these results are doubtful; see the notes after them."], "series": ["The electrons' wind on dissolved Mn in conductors for wiring", "The electrons' wind on atoms that jump 2.73 Å into a vacancy of Mo"], "structures, in r²SCAN": {"crystal": {"primitive vectors, Å": [[-1.5755, 1.5755, 1.5755], [1.5755, -1.5755, 1.5755], [1.5755, 1.5755, -1.5755]], "atoms, Å": ["Mo 0 0 0"], "supercell, in primitive vectors": [[4, 0, 0], [0, 4, 0], [0, 0, 4]]}, "the jump's two sites, Å": [[0.0, 0.0, 0.0], [1.5755, 1.5755, 1.5755]], "the atom and its nearest at the start, from its first site": ["Mn 0.046 0.046 0.046", "Mo -1.57 1.595 1.594", "Mo 1.594 1.595 -1.571", "Mo 1.595 -1.572 1.595", "Mo 1.584 -1.57 -1.57", "Mo -1.571 -1.572 1.583", "Mo -1.571 1.585 -1.571", "Mo -1.589 -1.589 -1.59", "Mo 3.102 0.017 0.018", "Mo 0.018 0.016 3.104", "Mo 0.016 3.104 0.016", "Mo -0.003 -3.115 -0.003", "Mo -3.116 -0.003 -0.004", "Mo -0.003 -0.002 -3.117", "Mo 0.008 3.136 3.136", "Mo 3.137 3.138 0.008", "Mo 3.139 0.008 3.138"], "the atom and its nearest at the top, from its first site": ["Mn 0.788 0.788 0.788", "Mo 1.605 1.607 -1.614", "Mo 3.189 -0.03 -0.031", "Mo -1.614 1.606 1.607", "Mo -0.029 -0.031 3.19", "Mo 1.606 -1.614 1.608", "Mo -0.031 3.19 -0.033", "Mo 0.018 3.108 3.107", "Mo 1.558 -1.533 -1.531", "Mo -1.535 1.559 -1.533", "Mo 3.111 0.016 3.109", "Mo -1.534 -1.536 1.558", "Mo 3.11 3.111 0.018", "Mo 1.575 4.687 1.575", "Mo 1.576 1.575 4.687", "Mo 0.001 -3.111 0", "Mo -0.001 0.001 -3.111", "Mo -3.112 0.001 -0.002", "Mo 4.688 1.575 1.577", "Mo -1.578 -1.577 -1.579", "Mo 3.153 3.152 3.155"]}, "notes_on_the_results": {"doubts": ["The functionals differ widely here. A magnetic defect's scattering depends on how near each puts its spin-split levels to the Fermi level, so the first one's value is no surer than the others'."]}, "run_times": ["r²SCAN relaxation of the perfect crystal (1 atoms): 5 s on 8 vCPUs (AMD EPYC).", "r²SCAN relaxations and nudged elastic band in the DFT code (63 atoms): 3,471 s on 16 vCPUs (AMD EPYC).", "r²SCAN single points along a jump, with their models in local orbitals, in the DFT code (63 atoms): 4,171 s on 16 vCPUs (Intel Xeon).", "PBEsol stresses of the perfect crystal, for its volume, in the DFT code (1 atoms): 10 s on 8 vCPUs (AMD EPYC).", "PBEsol single points along a jump, with their models in local orbitals, in the DFT code (63 atoms): 4,744 s on 16 vCPUs (Intel Xeon).", "RPBE stresses of the perfect crystal, for its volume, in the DFT code (1 atoms): 6 s on 8 vCPUs (AMD EPYC).", "RPBE single points along a jump, with their models in local orbitals, in the DFT code (63 atoms): 1,921 s on 16 vCPUs (AMD EPYC).", "r²SCAN residual resistivity in the DFT code (63 atoms): 230 s on 16 vCPUs (AMD EPYC)."]}